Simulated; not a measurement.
{"formula": "Ca4Sb2O", "space_group": "I4/mmm", "property": "point defect", "of": {"defect": "C on Sb's site"}, "method": {"name": "r²SCAN+rVV10 supercell at one k-point, searched from several starting structures in PBEsol, corrected for its size, and set against HSE06's band edges", "program": "VASP 6.6.1, with our DFT code for the band edges and the permittivity, and pydefect 0.10.1 for the correction", "known_error": "Twenty-four acceptors' levels were 0.26 eV from measured ones on average, and mostly too deep; formation energies were 0.5 eV off for Schottky and Frenkel pairs, nearly all in halides, and a like calculation of neutral oxygen vacancies was 0.8 eV off."}, "notes": ["Charges from +1 to −1 were calculated, in a supercell of 49 atoms whose images lie 10.4 Å apart. There, at one mean-value k-point, away from Γ, VASP relaxed nine defect structures with PBEsol, and then, with r²SCAN+rVV10, the best at each charge that the defect held. A relaxation stops, often at its first step in the second functional, once it is predicted to gain under 4 meV more in the first or 8 meV in the second, and that gain is counted. One that runs out of steps may have up to 50 meV left. The size correction (after Kumagai and Oba) uses a static permittivity of 17 to 33 by axis.", "O₂ is taken as no richer than at 1000 K and 1 bar, and all else is at 0 K.", "The remaining notes are on the crystal's structure and ground state.", "The gap in r²SCAN+rVV10 is typically 20 to 30% too narrow, by our tests.", "With spin–orbit coupling a gap in r²SCAN+rVV10 is usually too narrow, so it needn't be nearer the real one than the gap without."], "values": {"host_band_gap_eV": 1.54, "stable_charges": [1, 0, -1], "transition_levels": [{"charges": "+1/0", "above_valence_band_eV": 0.01, "below_conduction_band_eV": 1.53}, {"charges": "0/-1", "above_valence_band_eV": 0.46, "below_conduction_band_eV": 1.08}], "formation_energy_with_fermi_level_at_valence_band_top_eV": {"+1": 2.78, "0": 2.79, "-1": 3.25}, "formation_energy_with_fermi_level_in_mid_gap_eV": 2.48, "growth_for_these_energies": {"favours_the_defect": "most", "chemical_potentials_from_elements_at_0_K_eV": {"C": -0.49, "Sb": -3.3}, "in_equilibrium_with": ["elemental Ca", "solid CaO from the Materials Project", "solid Ca₂C₃ from our own calculations"]}, "unpaired_electrons": {"+1": 2, "0": 1, "-1": 0}, "capture_of_a_carrier": {"charge_before": 0, "captures": "electron", "zero_phonon_line_eV": 1.08, "relaxation_energy_eV": 0.38, "mean_phonon_energy_meV": 29, "huang_rhys_factor": 13.1, "classical_barrier_to_nonradiative_capture_eV": 0.32, "emission_peak_if_radiative_eV": 0.7, "emission_width_at_300_K_eV": 0.35}}, "structure": {"cell": {"a": 4.668, "c": 16.212}, "sites": [["Ca", "4c", 0, 0.5, 0], ["Ca", "4e", 0, 0, 0.1651], ["Sb", "4e", 0, 0, 0.3607], ["O", "2a", 0, 0, 0]], "relaxed_in": "r²SCAN+rVV10", "starting_structure": "a measured one from the Crystallography Open Database"}, "ground_state": {"method": "r²SCAN+rVV10", "program": "our DFT code", "energy_above_hull_meV_per_atom": 0, "magnetic_order": "none"}, "notes_on_the_results": {"notes": ["Aligned by the mean electrostatic potential, HSE06's valence-band top lies 0.18 eV below r²SCAN+rVV10's, and its conduction-band bottom 0.15 eV above r²SCAN+rVV10's, whose gap is 1.21 eV with the supercell's settings. These values leave out spin–orbit coupling, which narrows the ground state's gap by 0.18 eV. Unless it is said below, a deep level stays put while those edges move, so its depth changes by that edge's shift.", "At a charge of −1, it has 9 Ca at 2.58 to 3.51 Å, where Sb had 9 Ca at 3.17 to 3.33 Å, and lies 0.5 Å off the site, and one Ca atom has moved 1.0 Å towards the defect's site. At a charge of 0, with one unpaired electron and 72% of the atoms' spin on one C, it has 7 Ca at 2.59 to 3.48 Å, where Sb had 9 Ca at 3.17 to 3.33 Å (of which 2 Ca are now 3.55 Å away), and lies 0.4 Å off the site, and one Ca atom has moved 1.0 Å towards the defect's site. At a charge of +1, with two unpaired electrons and 70% of the atoms' spin on one C, it has 7 Ca at 2.81 to 3.52 Å, where Sb had 9 Ca at 3.17 to 3.33 Å (of which 2 Ca are now 3.53 to 3.58 Å away), and lies 0.4 Å off the site, and one Ca atom has moved 0.7 Å towards the defect's site.", "At a charge of 0 the defect can capture an electron from the conduction-band bottom, which frees 1.08 eV. The atoms then move, by 1.9 amu^½ Å in mass-weighted distance, and give 0.38 eV to phonons, so the emission peaks at 0.70 eV. Of that relaxation, 0.15 eV is the correction for the cell's size, mostly for the ions' polarisation beyond it. The motion and its forces are only those within the cell. By the forces that set off that motion, the phonons' mean energy is 29 meV, and so the Huang–Rhys factor is 13. That makes the band 0.25 eV wide at half its height in the cold, and 0.35 eV at 300 K. The two states' parabolas cross 0.32 eV up, which is the classical barrier to capture without light. Any error in HSE06's gap passes into these energies. Stiff modes rule the phonons' mean energy, so the Huang–Rhys factor is a lower bound. In our tests in GaN, this method's emission peaks were 0.15 to 0.9 eV too low.", "The level (+1/0) lies inside r²SCAN's own valence band, and would leave the gap if it moved with that edge to HSE06's. The level (+1/0) lies so near the valence-band top that the charge +1 may not be stable. Each charge's spin was chosen at a k-point that splits degenerate levels, and in PBEsol unless another came close there, so a higher one may be the true one. Only the nearest neighbours are listed, so longer bonds may be left out."]}, "run_times": {"this_property": ["Our DFT code, r²SCAN single point, 2 runs (7 atoms): 6 s (75 k-points) and 7 s (243 k-points) on 4 vCPUs (Intel Xeon Platinum 8488C).", "Our DFT code, r²SCAN single point with band energies, 5 runs (7 atoms, 75 k-points): from 4 s (bands at 5 k-points) to 8 s (bands at 55 k-points) on 4 vCPUs, summing to 29 s.", "Our DFT code, HSE06 single point with band energies (7 atoms, 147 k-points, bands at 2 k-points): 58 s on 16 vCPUs (AMD EPYC).", "Our DFT code, r²SCAN single point with band energies (7 atoms, 147 k-points, bands at 4 k-points): 7 s on 4 vCPUs (AMD EPYC).", "Our DFT code, r²SCAN DFPT Γ-point phonons, permittivity and Born charges with their ground state (7 atoms, 100 k-points, 600-point k-mesh for the density and further k-points of its own for the field's response): 37 s on 16 vCPUs (AMD EPYC).", "pydefect, finite-size charge corrections, 15 runs: 2 to 4 s each on 4 vCPUs (AMD EPYC), summing to 41 s.", "Its runs, timed or not, include those on the perfect crystal, and any on an element, but not those behind its hull of competing phases."]}}